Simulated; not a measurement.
{"formula": "Au2AgAl", "space_group": "I4/mmm", "property": "plasma frequency and Fermi velocity", "method": {"name": "r²SCAN", "program": "The DFT code and BoltzTraP2 26.3.1", "known_error": "In our tests on 28 metals, its plasma frequencies missed the measured ones by 13% in the median and were mostly too high, most of all in the magnets Fe and FeSn, at 1.7 and 2.6 times the measured."}, "notes": ["BoltzTraP2 interpolated the bands from 512 irreducible k-points. The sums over the Fermi surface are at 300 K, without spin–orbit coupling. The plasma frequency is Drude's, unscreened. All electrons are taken to have one mean free path λ, which isn't calculated. Correlations that make electrons heavier are left out."], "caution": "The crystal's structure or ground state is in some doubt; see the notes after the results.", "structure": {"cell": {"a": 4.394, "c": 6.919}, "sites": [["Au", "4d", 0, 0.5, 0.25], ["Ag", "2a", 0, 0, 0], ["Al", "2b", 0, 0, 0.5]], "relaxed_in": "r²SCAN", "starting_structure": "a calculated one from the Alexandria database"}, "values": {"plasma_frequency_eV": 8.89, "rms_fermi_velocity_1e5_m_per_s": 14.2, "resistivity_times_mean_free_path_1e-16_ohm_m2": 8.86, "lowest_plasma_frequency_eV": 8.85, "highest_plasma_frequency_eV": 8.97, "resistivity_times_mean_free_path_along_best_axis_1e-16_ohm_m2": 8.66, "resistivity_times_mean_free_path_along_worst_axis_1e-16_ohm_m2": 8.97}, "ground_state": {"method": "r²SCAN", "program": "dft", "energy_above_hull_meV_per_atom": 63, "magnetic_order": "none"}, "notes_on_the_results": {"notes": ["The plasma frequency is 8.85 eV in the ab plane and 8.97 along c, with a root mean square of 8.89. On their own k-mesh, these sums have 0.25 states per eV and atom at the Fermi level.", "The resistivity times λ is 8.97 × 10⁻¹⁶ Ω m² in the ab plane and 8.66 along c, with a harmonic mean of 8.86.", "The remaining notes are on the crystal's structure and ground state.", "The crystal's relaxation began in space group Immm with 4 atoms in the primitive cell, and ended within 0.03 Å of the higher symmetry of space group I4/mmm.", "Another structure of this formula, one from Alexandria in space group P4/mmm, lies 51 meV per atom below the crystal."]}, "run_times": {"this_property": ["r²SCAN single point with band energies, 3 runs (4 atoms, 9×9×9 k-mesh): from 15 s (bands at 195 k-points) to 19 s (bands at 512 k-points) on 4 vCPUs (Intel Xeon), summing to 52 s.", "BoltzTraP2, band interpolation and Boltzmann transport, 2 runs (4 atoms, 3 bands): 5 s (195 irreducible k-points) and 6 s (512 irreducible k-points) on 4 vCPUs (AMD EPYC).", "Together these used 4.2 vCPU-minutes."]}}